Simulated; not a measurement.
{"material": "Rh(111) on ZrN(001) (rock salt structure)", "family": "metal films on conducting carbides and nitrides", "design": {"metal": "Rh(111)", "substrate": "ZrN(001)"}, "interface": "Rh(111) on ZrN(001) (rock salt structure)", "metal_structure": "fcc", "model": "A clean film on a clean face, at 0 K. It is strained to a common cell with at least six of its atoms to a layer, and never to a smaller one or a multiple of that, even where the two lattices match, so it usually meets the face at many different sites. The work of adhesion is the work to part them, or twice the metal's surface energy if that is less. The contact angle follows from it by the Young–Dupré equation.", "method": "r²SCAN+rVV10 with PAW at 450 eV, in the DFT code. The learned potential PET-MAD searched for the face's reconstruction and the film's placing, and DFT relaxed the lowest that it found, with the ceramic's lower half held and the film's outer layers rigid. There is no dipole correction. Each material's crystal and surface energy, and an insulator's band edges, were calculated once beforehand, and aren't among this design's timed runs.", "check_against_measurements": {"summary": "The work of adhesion was compared with published wetting, mostly read at second hand (Samsonov 1980, Xiao 1996, Nicholas 1998, Frage 2002, and others). Nearly all is of liquid drops, whose works were divided by 0.78, the median ratio of the liquids' measured tensions to the calculated surface energies. Only six pairs on these crystals were scored, too few for a verdict. Changes between Ag, Cu, Co and Ni on TiN were 0.89 J/m² off, against 1.68 for predicting none. The one change of substrate was 2.7 J/m² off, against a single doubtful angle for Co on ZrN, so the least change is supported only for a change of metal. On TiN and TiC, Ag, Cu, Co and Sn came out 0.5 to 1.2 J/m² too high. Pairs that reacted in the laboratory or were disputed were left out, though some are allowed here, such as Co on TiC. The angle was not scored, and the height is unchecked. Those six are all on the rock salt structure. Two that were found later, Cu on Mo₂C and Ag on Ti₂SnC, were missed by 0.1 and 0.2 J/m². The second was calculated to wet fully, so its value is just twice silver's surface energy. The other structures are unchecked, as are films of Sb, Bi and compounds.", "properties": {"work of adhesion": {"bar": "missed, with an error in a change of 1.30 J/m² where at most 0.45 was allowed, on 4 independent changes where 8 were needed", "least_change_taken_as_resolved": "1.5 J/m²"}}}, "caution": "Some of these results are doubtful; see the notes after them.", "work_of_adhesion_J_per_m2": 3.78, "work_to_part_J_per_m2": 3.78, "work_to_part_before_sides_relax_J_per_m2": 5.56, "work_to_part_by_PET_MAD_J_per_m2": 2.7, "given_back_as_sides_relax_J_per_m2": {"film": 0.06, "ceramic": 1.72}, "contact_angle_degrees": 65, "metal_surface_energy_J_per_m2": 2.67, "ceramic_surface_energy_mean_of_both_faces_J_per_m2": 1.92, "first_layer_above_highest_ceramic_atom_angstrom": 2.37, "first_layer_to_nearest_ceramic_atom": {"Rh–Zr": {"least_angstrom": 2.65, "mean_angstrom": 2.73, "film_atoms": 14, "film_atoms_near_the_least": 14, "near_means_within_angstrom": 0.35}, "Rh–N": {"least_angstrom": 3.03, "mean_angstrom": 3.15, "film_atoms": 14, "film_atoms_near_the_least": 14, "near_means_within_angstrom": 0.35}}, "in_the_top_angstrom_of_a_cell_of_the_bare_face": "1 N and 1 Zr", "area_angstrom2": 83.8, "film_principal_strains": [-0.0135, -0.0236], "angle_as_laid_between_film_shortest_in_plane_bond_and_face_shortest_repeat_degrees": 15.3, "k_mesh": [6, 2, 1], "structure_relaxed_by_PET_MAD": {"cell_angstrom": [[3.237, 3.237, 0.0], [-12.946, 12.946, 0.0], [0.0, 0.0, 27.262]], "elements": ["Zr", "Zr", "Zr", "Zr", "Zr", "Zr", "Zr", "Zr", "N", "N", "N", "N", "N", "N", "N", "N", "Zr", "Zr", "Zr", "Zr", "Zr", "Zr", "Zr", "Zr", "N", "N", "N", "N", "N", "N", "N", "N", "Zr", "Zr", "Zr", "Zr", "Zr", "Zr", "Zr", "Zr", "N", "N", "N", "N", "N", "N", "N", "N", "Zr", "Zr", "Zr", "Zr", "Zr", "Zr", "Zr", "Zr", "N", "N", "N", "N", "N", "N", "N", "N", "Rh", "Rh", "Rh", "Rh", "Rh", "Rh", "Rh", "Rh", "Rh", "Rh", "Rh", "Rh", "Rh", "Rh", "Rh", "Rh", "Rh", "Rh", "Rh", "Rh", "Rh", "Rh", "Rh", "Rh", "Rh", "Rh", "Rh", "Rh", "Rh", "Rh", "Rh", "Rh", "Rh", "Rh", "Rh", "Rh", "Rh", "Rh", "Rh", "Rh", "Rh", "Rh", "Rh", "Rh", "Rh", "Rh", "Rh", "Rh", "Rh", "Rh", "Rh", "Rh", "Rh", "Rh", "Rh", "Rh"], "positions_angstrom": [[-8.092, 11.328, 5.649], [-8.092, 14.564, 5.649], [-4.855, 8.091, 5.649], [-4.855, 11.328, 5.649], [-1.618, 4.854, 5.649], [-1.618, 8.091, 5.649], [1.618, 1.618, 5.649], [1.618, 4.854, 5.649], [-9.709, 12.946, 5.5], [-9.709, 16.182, 5.5], [-6.473, 9.709, 5.5], [-6.473, 12.946, 5.5], [-3.236, 6.472, 5.5], [-3.236, 9.709, 5.5], [0.0, 3.236, 5.5], [0.0, 6.472, 5.5], [-9.71, 9.71, 7.828], [-9.71, 12.946, 7.828], [-6.473, 6.473, 7.828], [-6.473, 9.71, 7.828], [-3.236, 3.236, 7.828], [-3.236, 6.473, 7.828], [0.0, 0.0, 7.828], [-0.0, 3.236, 7.828], [-8.091, 11.328, 7.828], [-11.328, 11.328, 7.828], [-4.855, 8.091, 7.828], [-8.091, 8.091, 7.828], [-1.618, 4.855, 7.828], [-4.855, 4.855, 7.828], [1.618, 1.618, 7.828], [-1.618, 1.618, 7.828], [-8.09, 11.331, 10.164], [-11.332, 11.326, 10.16], [-4.854, 8.092, 10.158], [-8.094, 8.089, 10.164], [-1.622, 4.853, 10.164], [-4.854, 4.858, 10.16], [1.616, 1.618, 10.158], [-1.616, 1.62, 10.162], [-9.71, 12.945, 10.209], [-0.0, -0.0, 10.211], [-6.474, 9.709, 10.21], [-9.708, 9.711, 10.213], [-3.234, 6.475, 10.211], [-6.472, 6.474, 10.211], [0.002, 3.238, 10.211], [-3.236, 3.236, 10.212], [-6.451, 12.974, 12.73], [-9.736, 12.93, 12.729], [-3.228, 9.711, 12.732], [-6.495, 9.679, 12.728], [-0.031, 6.446, 12.726], [-3.224, 6.497, 12.731], [3.23, 3.229, 12.73], [0.028, 3.253, 12.732], [-8.093, 11.326, 12.304], [-11.332, 11.322, 12.297], [-4.856, 8.09, 12.298], [-8.095, 8.088, 12.298], [-1.62, 4.851, 12.298], [-4.853, 4.854, 12.3], [-11.33, 14.561, 12.297], [-1.619, 1.618, 12.302], [-2.26, 13.537, 15.139], [-2.979, 11.009, 15.154], [-4.125, 15.386, 15.127], [-4.812, 12.842, 15.152], [-5.974, 17.255, 15.137], [-6.665, 14.695, 15.154], [-7.826, 19.088, 15.147], [-8.496, 16.536, 15.142], [-9.68, 20.943, 15.154], [-10.365, 18.386, 15.13], [-11.511, 22.774, 15.156], [-12.21, 20.25, 15.136], [-13.372, 24.625, 15.134], [-14.073, 22.09, 15.127], [-4.431, 11.382, 17.401], [-1.892, 12.074, 17.396], [-6.3, 13.212, 17.393], [-3.745, 13.915, 17.392], [-8.131, 15.083, 17.398], [-5.6, 15.766, 17.392], [-9.991, 16.916, 17.391], [-7.436, 17.622, 17.397], [-11.837, 18.775, 17.393], [-9.306, 19.456, 17.392], [-13.682, 20.624, 17.394], [-11.136, 21.323, 17.402], [-15.545, 22.464, 17.39], [-13.003, 23.154, 17.39], [-3.367, 12.447, 19.574], [-4.061, 9.904, 19.574], [-5.217, 14.297, 19.574], [-5.91, 11.754, 19.574], [-7.066, 16.146, 19.574], [-7.76, 13.603, 19.574], [-8.916, 17.996, 19.574], [-9.609, 15.453, 19.574], [-10.765, 19.845, 19.574], [-11.459, 17.302, 19.574], [-12.615, 21.694, 19.574], [-13.308, 19.152, 19.574], [-14.464, 23.544, 19.574], [-15.158, 21.001, 19.574], [-2.289, 13.526, 21.762], [-2.982, 10.983, 21.762], [-4.138, 15.376, 21.762], [-4.832, 12.833, 21.762], [-5.988, 17.225, 21.762], [-6.681, 14.682, 21.762], [-7.837, 19.074, 21.762], [-8.53, 16.532, 21.762], [-9.686, 20.924, 21.762], [-10.38, 18.381, 21.762], [-11.536, 22.773, 21.762], [-12.229, 20.23, 21.762], [-13.385, 24.623, 21.762], [-14.079, 22.08, 21.762]]}, "structure_relaxed_by_DFT": {"cell_angstrom": [[3.237, 3.237, 0.0], [-12.946, 12.946, 0.0], [0.0, 0.0, 27.262]], "elements": ["Zr", "Zr", "Zr", "Zr", "Zr", "Zr", "Zr", "Zr", "N", "N", "N", "N", "N", "N", "N", "N", "Zr", "Zr", "Zr", "Zr", "Zr", "Zr", "Zr", "Zr", "N", "N", "N", "N", "N", "N", "N", "N", "Zr", "Zr", "Zr", "Zr", "Zr", "Zr", "Zr", "Zr", "N", "N", "N", "N", "N", "N", "N", "N", "Zr", "Zr", "Zr", "Zr", "Zr", "Zr", "Zr", "Zr", "N", "N", "N", "N", "N", "N", "N", "N", "Rh", "Rh", "Rh", "Rh", "Rh", "Rh", "Rh", "Rh", "Rh", "Rh", "Rh", "Rh", "Rh", "Rh", "Rh", "Rh", "Rh", "Rh", "Rh", "Rh", "Rh", "Rh", "Rh", "Rh", "Rh", "Rh", "Rh", "Rh", "Rh", "Rh", "Rh", "Rh", "Rh", "Rh", "Rh", "Rh", "Rh", "Rh", "Rh", "Rh", "Rh", "Rh", "Rh", "Rh", "Rh", "Rh", "Rh", "Rh", "Rh", "Rh", "Rh", "Rh", "Rh", "Rh", "Rh", "Rh"], "positions_angstrom": [[-8.092, 11.328, 5.649], [-8.092, 14.564, 5.649], [-4.855, 8.091, 5.649], [-4.855, 11.328, 5.649], [-1.618, 4.854, 5.649], [-1.618, 8.091, 5.649], [1.618, 1.618, 5.649], [1.618, 4.854, 5.649], [-9.709, 12.946, 5.5], [-9.709, 16.182, 5.5], [-6.473, 9.709, 5.5], [-6.473, 12.946, 5.5], [-3.236, 6.472, 5.5], [-3.236, 9.709, 5.5], [0.0, 3.236, 5.5], [0.0, 6.472, 5.5], [-9.71, 9.71, 7.828], [-9.71, 12.946, 7.828], [-6.473, 6.473, 7.828], [-6.473, 9.71, 7.828], [-3.236, 3.236, 7.828], [-3.236, 6.473, 7.828], [0.0, 0.0, 7.828], [0.0, 3.236, 7.828], [-8.091, 11.328, 7.828], [-11.328, 11.328, 7.828], [-4.855, 8.091, 7.828], [-8.091, 8.091, 7.828], [-1.618, 4.855, 7.828], [-4.855, 4.855, 7.828], [1.618, 1.618, 7.828], [-1.618, 1.618, 7.828], [-8.089, 11.332, 10.176], [-11.332, 11.328, 10.181], [-4.856, 8.091, 10.181], [-8.094, 8.087, 10.18], [-1.624, 4.851, 10.178], [-4.856, 4.857, 10.179], [1.617, 1.617, 10.182], [-1.616, 1.62, 10.178], [-9.711, 12.946, 10.183], [-0.002, -0.0, 10.184], [-6.475, 9.709, 10.183], [-9.711, 9.71, 10.186], [-3.24, 6.473, 10.185], [-6.475, 6.472, 10.184], [-0.001, 3.236, 10.186], [-3.239, 3.236, 10.184], [-6.45, 12.972, 12.746], [-9.727, 12.93, 12.768], [-3.236, 9.711, 12.77], [-6.499, 9.688, 12.763], [-0.031, 6.444, 12.756], [-3.226, 6.487, 12.761], [3.228, 3.234, 12.773], [0.018, 3.256, 12.753], [-8.092, 11.328, 12.276], [-11.335, 11.326, 12.277], [-4.862, 8.092, 12.279], [-8.098, 8.086, 12.274], [-1.627, 4.848, 12.272], [-4.856, 4.85, 12.279], [-11.33, 14.559, 12.279], [-1.624, 1.621, 12.277], [-2.254, 13.528, 15.154], [-2.981, 11.017, 15.157], [-4.132, 15.386, 15.102], [-4.818, 12.846, 15.15], [-5.988, 17.261, 15.158], [-6.662, 14.687, 15.144], [-7.837, 19.096, 15.139], [-8.492, 16.527, 15.161], [-9.678, 20.944, 15.154], [-10.359, 18.377, 15.111], [-11.508, 22.777, 15.154], [-12.214, 20.252, 15.148], [-13.358, 24.618, 15.136], [-14.082, 22.104, 15.122], [-4.428, 11.384, 17.403], [-1.888, 12.078, 17.395], [-6.293, 13.218, 17.385], [-3.738, 13.92, 17.386], [-8.128, 15.083, 17.402], [-5.593, 15.771, 17.386], [-9.985, 16.922, 17.388], [-7.433, 17.624, 17.398], [-11.832, 18.781, 17.386], [-9.298, 19.462, 17.386], [-13.675, 20.626, 17.389], [-11.132, 21.325, 17.403], [-15.537, 22.472, 17.389], [-12.993, 23.16, 17.389], [-3.36, 12.452, 19.58], [-4.054, 9.909, 19.58], [-5.21, 14.302, 19.58], [-5.903, 11.758, 19.58], [-7.059, 16.151, 19.58], [-7.753, 13.608, 19.58], [-8.909, 18.0, 19.58], [-9.602, 15.457, 19.58], [-10.758, 19.85, 19.58], [-11.452, 17.307, 19.58], [-12.608, 21.699, 19.58], [-13.301, 19.156, 19.58], [-14.457, 23.549, 19.58], [-15.15, 21.006, 19.58], [-2.282, 13.531, 21.767], [-2.975, 10.988, 21.767], [-4.131, 15.38, 21.767], [-4.824, 12.837, 21.767], [-5.98, 17.23, 21.767], [-6.674, 14.687, 21.767], [-7.83, 19.079, 21.767], [-8.523, 16.536, 21.767], [-9.679, 20.929, 21.767], [-10.373, 18.386, 21.767], [-11.529, 22.778, 21.767], [-12.222, 20.235, 21.767], [-13.378, 24.628, 21.767], [-14.072, 22.085, 21.767]]}, "notes_on_the_results": {"warnings": ["The ceramic's top, from which the height is taken, is at its highest Zr, and 0.32 Å above the bare face's. Of the atoms in its outer 1 Å, 8 of 8 Zr have risen by 0.44 to 0.46 Å and 8 of 8 N have sunk by 0.18 Å."]}, "run_times": ["search of a film's placings with PET-MAD (120 atoms): 91 s on 16 vCPUs (AMD EPYC).", "r²SCAN+rVV10 relaxation of a slab, 5 runs (56 to 120 atoms): 70 to 1,385 s each on 16 vCPUs (AMD EPYC, Intel Xeon)."]}